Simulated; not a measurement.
{"formula": "Li4Be3(AsO4)3Cl", "space_group": "P-43n", "property": "band gap", "method": {"name": "HSE06, without phonons or spin–orbit coupling, but for the values that name the coupling", "program": "dft"}, "structure": {"cell": {"a": 8.226}, "sites": [["Li", "8e", 0.171, 0.171, 0.171], ["Be", "6c", 0.25, 0.5, 0], ["As", "6d", 0.25, 0, 0.5], ["O", "24i", 0.0948, 0.3588, 0.6356], ["Cl", "2a", 0, 0, 0]], "relaxed_in": "r²SCAN", "starting_structure": "a measured one from the Crystallography Open Database"}, "values": {"band_gap_eV": 6.6, "gap_type": "direct", "valence_top_at": "Γ", "conduction_bottom_at": "Γ", "least_direct_gap_eV": 6.6, "band_gap_with_spin_orbit_eV": 6.57}, "ground_state": {"method": "r²SCAN", "program": "dft", "energy_above_hull_meV_per_atom": 0, "band_gap_eV": 5.54, "magnetic_order": "none"}, "notes_on_the_results": {"notes": ["The gap with spin–orbit coupling is HSE06's, less the 0.03 eV that the coupling takes from the gap in r²SCAN on this structure."], "on_the_method": {"known_error": "In our tests on 19 crystals other than halides to which it gave over 6 eV, HSE06 missed the measured gap, mostly an edge of absorption, by 0.65 eV on average, and was usually too narrow."}}, "run_times": {"this_property": ["HSE06 single point with band energies (46 atoms, 3×3×3 k-mesh, bands at 3 k-points): 71 s on 16 vCPUs (AMD EPYC).", "r²SCAN+SOC single point with band energies (46 atoms, 3×3×3 k-mesh, with a search for the band edges over many further k-points): 1.8 min on 16 vCPUs (AMD EPYC).", "Together these used 47 vCPU-minutes.", "Of these, the runs added for a study of the band edges with spin–orbit coupling (methods run: r²SCAN+SOC) used 28 vCPU-minutes.", "A calculation may also rest on runs that weren't added for it."]}}